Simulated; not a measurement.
{"material": "amorphous Si₇₇Ca₂₃ oxynitride with 18% N", "nominal_atomic_percent": {"Ca": 8.77, "N": 11.14, "O": 50.75, "Si": 29.35}, "how_its_cells_were_made": "The learned potential PET-MAD-S 1.6 cooled 6 melts of about 101 atoms (starting temperature 3900 to 4400 K) at 85 to 96 K/ps, with its pressure corrected to DFT's, to 45% of their starting temperature, and then to 300 K in a few ps. VASP, in r²SCAN+rVV10 without spin, then relaxed each glass's atoms and volume at 0 K. Springs kept the hot anions from pairing. So fast a quench leaves more disorder than a real glass has, and the composition may really crystallise or unmix.", "cell": "Number 4 of 6. One cell's values scatter about the glass's.", "atoms_in_the_cell": {"Ca": 9, "N": 12, "O": 53, "Si": 31}, "structure": {"method": "A learned potential's quench, last relaxed in r²SCAN+rVV10 by our DFT code.", "cubic_cell_side_angstrom": 11.275, "positions_angstrom": {"Ca": [[0.3, 9.91, 6.0], [7.79, 0.24, 7.31], [8.66, 2.55, 10.52], [0.06, 11.19, 2.72], [1.47, 7.28, 10.88], [7.78, 5.49, 0.66], [11.1, 6.13, 6.8], [1.53, 7.64, 3.37], [2.38, 4.34, 2.03]], "N": [[4.29, 10.59, 1.07], [6.23, 9.48, 2.89], [8.79, 11.24, 3.09], [1.12, 10.16, 0.74], [8.24, 8.65, 4.04], [2.95, 9.18, 10.18], [2.88, 6.0, 6.5], [5.28, 1.38, 10.86], [3.61, 6.01, 3.71], [6.85, 1.04, 1.34], [4.91, 1.86, 4.7], [6.83, 10.0, 11.1]], "O": [[1.82, 8.19, 7.84], [4.43, 8.12, 7.21], [2.51, 8.59, 5.4], [5.11, 8.09, 0.98], [8.19, 9.39, 8.91], [2.65, 0.6, 10.69], [2.76, 1.5, 6.21], [6.83, 3.61, 0.25], [10.35, 7.94, 5.73], [1.78, 10.8, 4.29], [6.92, 7.41, 10.25], [9.69, 10.12, 11.01], [8.15, 0.59, 9.58], [0.91, 3.34, 10.19], [0.89, 6.33, 1.73], [5.03, 2.92, 2.1], [9.16, 4.72, 10.3], [10.21, 2.36, 8.67], [0.57, 2.95, 2.21], [2.73, 3.71, 4.71], [9.96, 6.98, 3.05], [8.83, 2.36, 6.4], [11.15, 2.89, 6.22], [5.65, 0.55, 7.05], [1.2, 1.48, 8.29], [2.76, 4.52, 8.71], [3.75, 1.64, 8.63], [9.45, 5.01, 5.97], [3.39, 3.11, 10.84], [0.47, 9.89, 9.32], [11.01, 9.24, 3.72], [10.27, 0.24, 6.9], [3.47, 9.04, 3.08], [4.27, 3.64, 6.73], [2.45, 5.36, 11.24], [5.1, 5.74, 8.04], [9.28, 2.23, 1.66], [2.46, 10.62, 7.7], [4.39, 10.48, 5.09], [0.23, 6.04, 9.36], [7.65, 7.78, 1.36], [1.04, 5.83, 4.64], [6.34, 6.59, 3.1], [10.09, 6.78, 0.25], [9.19, 6.97, 8.97], [5.74, 4.35, 4.18], [7.0, 7.53, 7.57], [9.82, 3.2, 3.97], [11.13, 0.92, 10.6], [6.91, 11.07, 5.01], [5.68, 6.56, 5.54], [7.31, 2.41, 3.45], [9.87, 4.75, 1.82]], "Si": [[5.81, 11.26, 0.44], [2.55, 5.38, 4.88], [10.33, 3.29, 2.45], [3.78, 1.66, 10.23], [5.94, 2.42, 0.8], [3.06, 9.9, 4.47], [2.62, 0.97, 7.71], [10.57, 6.23, 1.75], [10.05, 6.01, 10.0], [0.31, 2.02, 9.51], [9.72, 3.53, 5.55], [4.74, 9.31, 2.08], [7.61, 10.26, 3.76], [5.44, 0.38, 5.51], [6.56, 8.37, 0.25], [8.28, 10.42, 10.21], [3.77, 4.94, 7.54], [7.83, 7.81, 8.91], [5.24, 5.89, 4.11], [8.1, 1.34, 2.46], [10.27, 1.82, 7.09], [2.75, 10.37, 0.1], [5.77, 2.86, 3.61], [2.32, 4.18, 10.21], [7.13, 8.0, 2.93], [3.67, 2.68, 5.57], [2.03, 9.51, 8.86], [9.88, 8.18, 4.2], [2.94, 7.71, 6.73], [0.01, 10.54, 10.78], [5.59, 6.97, 7.07]]}}, "density": {"method": "The volume that VASP's r²SCAN+rVV10 gave after the learned potential's quench.", "known_error": "It was 4% from the measured density (root mean square) in 45 oxide glasses and dense films.", "g_per_cm3": 2.6}, "thermal_conductivity": {"method": "Calculated by the harmonic theory of Allen and Feldman, in r²SCAN+rVV10 without spin, by our plane-wave PAW DFT code. That relaxed the cell's atoms again at its volume, to 0.003 eV/Å, and found its force constants by perturbation theory, at 500 eV and Γ. They were interpolated to 4×4×4 wavevectors, with the long-ranged forces of the Born charges. A mode's diffusivity sums its couplings to the others by the heat flux, and we gave that sum's delta function a Gaussian's standard deviation of 1.4 meV, which is four spacings of the lower half of the modes. The modes have Bose–Einstein statistics, and the structure is frozen at every temperature. Anharmonicity, the long free paths of sound waves, any electrons' heat and a film's interfaces are left out.", "known_error": "It usually reads low, and it failed its check on films. For about 55 bulk oxide glasses at room temperature, it gave a median 0.8 of the measured value, and 0.65 to 1.1 for eight in ten. About a quarter of those were measured as diffusivities, which we multiplied by our own heat capacities. For 19 oxide and nitride films the median was 0.8 too, but that range was 0.5 to 1.6, and it predicted the changes between one laboratory's films no better than assuming none. In–Zn and In–Ga–Zn oxides read 0.45 to 0.75, and no oxide of Hf or Zr could be checked. Other temperatures are nearly unchecked, and the cold values can be much lower still, as Si₃N₄'s was at 100 K.", "at_300_k_w_per_m_k": 0.802, "along_x_y_and_z_at_300_k_w_per_m_k": [0.72, 0.937, 0.75], "by_temperature_w_per_m_k": {"100 K": 0.392, "150 K": 0.551, "200 K": 0.662, "250 K": 0.742, "300 K": 0.802, "400 K": 0.885, "500 K": 0.937, "600 K": 0.971}}, "dielectric_response": {"method": "Perturbation theory in r²SCAN+rVV10 by our DFT code, on a shifted 2×2×2 mesh, with the ions' part from the harmonic modes at Γ. One soft mode can dominate that part in a cell.", "known_error": "These weren't themselves checked against measurements. In 356 oxide cells both constants were a median 2% above those of a method in VASP, whose static constant erred by about 25% against measured oxides. That one was 1.6 to 1.8 times too high for five of nine films with much La or Zr, and only 0.4 to 0.6 of the four highest measured constants, those of Nb₂O₅, SrTa₂O₆, LaLuO₃ and a bismuth borate.", "electronic_dielectric_constant": 2.65, "static_dielectric_constant": 6.49, "mean_born_charges_e": {"Ca": 2.38, "N": -2.04, "O": -1.75, "Si": 3.09}}, "run_times": ["r²SCAN+rVV10 relaxation, perturbation theory with a field and Allen–Feldman sums in our DFT code (105 atoms): 485 s on 16 vCPUs (AMD EPYC)."]}